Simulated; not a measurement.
{"formula": "SrAs2Se4", "space_group": "P1", "property": "electric field gradients and quadrupole couplings", "method": {"name": "r²SCAN+rVV10", "program": "dft", "known_error": "In our tests on 74 crystals, 83 quadrupole couplings of various elements lay typically 10% from the measured ones, and within 25% four times in five, though small ones can be far off."}, "notes": ["The gradients are for atoms at rest. Vzz is the tensor's principal value of largest size. A coupling is the size of eQVzz/h, for the isotope's tabulated quadrupole moment Q (Stone, IAEA, INDC(NDS)-0833, 2021). A site's number counts its element's sites in the structure's order."], "caution": "The crystal's structure or ground state is in some doubt; see the notes after the results.", "structure": {"cell": {"a": 5.863, "b": 6.089, "c": 6.121, "alpha": 104.9, "beta": 90.38, "gamma": 108.14}, "sites": [["Sr", "1a", 0, 0, 0], ["As", "1a", 0.41, 0.8552, 0.4357], ["As", "1a", 0.7546, 0.4129, 0.2772], ["Se", "1a", -0.0083, 0.8576, 0.4705], ["Se", "1a", 0.3535, 0.4349, 0.3967], ["Se", "1a", 0.4632, 0.8897, 0.0637], ["Se", "1a", 0.8084, 0.4212, 0.905]], "relaxed_in": "r²SCAN+rVV10", "starting_structure": "a calculated one from the Alexandria database"}, "values": {"sites": {"Sr": {"Vzz_1e21_V_per_m2": -3.38, "asymmetry": 0.34, "isotope": "87Sr", "quadrupole_coupling_size_MHz": 25.0, "highest_NQR_line_MHz": 4.12}, "As1": {"Vzz_1e21_V_per_m2": -16.4, "asymmetry": 0.43, "Vzz_axis": "at 50° to its shortest bond (to Se)", "isotope": "75As", "quadrupole_coupling_size_MHz": 123, "highest_NQR_line_MHz": 63.4}, "As2": {"Vzz_1e21_V_per_m2": -20.1, "asymmetry": 0.56, "Vzz_axis": "at 34° to its shortest bond (to Se)", "isotope": "75As", "quadrupole_coupling_size_MHz": 151, "highest_NQR_line_MHz": 79.5}, "Se1": {"Vzz_1e21_V_per_m2": -33.7, "asymmetry": 0.69}, "Se2": {"Vzz_1e21_V_per_m2": -41.7, "asymmetry": 0.33}, "Se3": {"Vzz_1e21_V_per_m2": 35.0, "asymmetry": 0.41}, "Se4": {"Vzz_1e21_V_per_m2": 40.8, "asymmetry": 0.21}}}, "ground_state": {"method": "r²SCAN+rVV10", "program": "dft", "energy_above_hull_meV_per_atom": 72, "magnetic_order": "none"}, "notes_on_the_results": {"notes": ["By Löwdin's projections, As1's p orbital along the axis of Vzz holds 1.13 electrons, and the two across it 0.86 each on average; As2's p orbital along the axis of Vzz holds 1.10 electrons, and the two across it 0.88 each on average. These counts move charge from anions to cations, so they compare only between sites with like neighbours, and to about 0.03 electron. In our tests such counts followed large changes of a gradient, but not always those of about 10%.", "The remaining notes are on the crystal's structure and ground state.", "At its size, the gap in r²SCAN+rVV10 is typically 20 to 40% too narrow, by our tests, and can be under half the real one."]}, "run_times": {"this_property": ["r²SCAN+rVV10 single point with electric field gradients (7 atoms, 210 k-points): 16 s on 16 vCPUs (AMD EPYC).", "r²SCAN+rVV10 single point (7 atoms, 210 k-points): 20 s on 16 vCPUs (AMD EPYC).", "Together these used 9.6 vCPU-minutes."]}}